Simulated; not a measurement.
{"step": "H2* → 2 H*", "face": "C54-TiSi₂(111)", "about": "Part of a network of reactions for the thermal atomic layer deposition of TiSi2 on itself. The slab was cut from the crystal at rev-vdW-DF2's lattice (a = 4.805, b = 8.267, c = 8.541 Å), and is 6.9 Å thick, with its lowest 42% of atoms held and Si outermost. In rev-vdW-DF2 it had the lowest surface energy of 26 endings of 9 low-index faces that aren't polar, each in its smallest cell, at chemical potentials midway between those of the film's equilibria with its two neighbouring solids. In rev-vdW-DF2's tests of this slab with Cl, CO and an adatom, a finer k-mesh than the energies' moved an energy of adsorption by up to 0.01 eV (1.1%), a wider cell (where the site was the same) by 0.006 eV (0.5%), and more held layers by 0.04 eV (3.5%), where the percentages are of those energies' mean size. The film is taken to be this form of the crystal, though it may grow in another, or be amorphous.", "method": "Plane-wave PAW DFT in our DFT code. rev-vdW-DF2 made the structures and vibrations, from starts that learned potentials proposed, and r²SCAN+rVV10, optB88-vdW and RPBE are single points on those structures. optB88-vdW is close kin to rev-vdW-DF2, so their agreement shows little, and RPBE has no dispersion, so it binds large fragments too weakly. A star marks what is adsorbed. Each fragment is alone in its cell on a clean face, where a film that grows is crowded and rough. Energies are electronic, with no zero-point energy unless they say so. The slab is Ti24Si48, with its lowest 30 atoms held, in a cell of 1.36 nm² by 22.5 Å, with a dipole correction. Its k-mesh is 2×2 shifted for structures and 3×3 for energies, which are extrapolated from a Gaussian smearing of 0.2 eV. Each energy had a search for lower electronic states. rev-vdW-DF2's also tested for a magnet, and the other methods have spin only where it found one. Wavenumbers are with the slab held still, so by the reduced mass the stretch of a bond to one of its atoms is too low, by up to about half where that atom is much the lighter. Reactants and products are each at their lowest found, and apart, from runs that aren't among those timed here. For a metal complex that any cycle doses, a whole silane, H2, O2, O3 and N2O, that is only among the forms in which it lands from the gas. Free molecules and solids were relaxed in rev-vdW-DF2 too, in cells and meshes of their own, and each method has one cutoff for them and the slab. Atoms count as bonded within 1.22 times the sum of their covalent radii plus 0.1 Å, and hollows of different stacking aren't told apart.", "search": "The learned potential PET-MAD began 54 scans and 120 guesses with the bonds half made, and refined the lowest, which it also tried at 72 other places. Another learned potential climbed from 32 copies of the lowest tops. DFT tried 2 of the lowest paths, and a lower one may exist. Moves between sites and conformers are taken to be faster than the step. One calculator jumped between all these structures, which is the likely cause of any warning on its trajectory's energy. This is a second and harder search, whose top is given in place of the first one's.", "known_errors": ["Against 15 barriers of small molecules on Ru, Rh, Ir and NiAl, derived from measurements (three are those of functionals that match molecular beams, one of them RPBE), the mean absolute error was 0.41 eV (46% of the mean size) in rev-vdW-DF2, 0.50 (55%) in r²SCAN+rVV10, 0.35 (39%) in optB88-vdW and 0.16 (18%) in RPBE. On average rev-vdW-DF2 put the 7 from the gas 0.56 eV (77%) too low, the 5 splittings on the surface 0.29 eV (31%) too low and the 3 recombinations 0.28 eV (22%) too high. In rev-vdW-DF2, 29 differences between them of over 0.2 eV (0.87 on average) were 58% off, and 86% had the right sign. So rev-vdW-DF2 missed our pass mark (0.2 eV and 25%, with differences under 50% off and 85% right in sign). RPBE met it. Trends between faces are barely tested. No measured case had a halogen, a precursor or a large ligand, or was on Mo or a silicide.", "A random 162 steps were searched again on PET-MAD alone, about three times as hard and from another seed. In rev-vdW-DF2 its top was over 0.1 eV lower (about 14% of a typical barrier) in 24, and that much higher in 11. Only 10 of the lower ones were converged saddles that lead to the products, and those were at most 0.5 eV lower.", "As a test of the program alone, VASP made r²SCAN+rVV10 single points on the same structures for 1099 steps of smaller fragments without spin. Its barriers differed from our DFT code's by a mean 0.004 eV (0.6% of their mean size), and by at most 0.03."], "outcome": "The top is a saddle that was converged on DFT's forces, with a negative curvature along its mode. DFT relaxations from its two sides gave the structures before and after it. Those could stop at 0.05 eV/Å, so either may be a shelf and no true minimum. It's the highest point of a path of several stages, not all of which DFT followed. The reactants are still whole on both sides of this saddle, so it only changes how they're bound. A further search went on from there towards the products, and its top lies 0.06 eV lower in rev-vdW-DF2.", "top_above_the_reactants_eV": {"rev-vdW-DF2": 0.13, "r²SCAN+rVV10": 0.09, "optB88-vdW": 0.15, "RPBE": 0.21, "range": "0.12 eV, 83% of their mean size (0.06 eV without RPBE)"}, "top_above_the_free_molecule_eV": {"rev-vdW-DF2": 0.08, "r²SCAN+rVV10": 0.05, "optB88-vdW": 0.08, "RPBE": 0.22, "range": "0.17 eV, 158% of their mean size (0.03 eV without RPBE)", "signs": "agree"}, "reaction_energy_eV": {"rev-vdW-DF2": -0.47, "r²SCAN+rVV10": -0.58, "optB88-vdW": -0.43, "RPBE": -0.26, "range": "0.32 eV, 74% of their mean size (0.15 eV without RPBE)", "signs": "agree"}, "in_rev-vdW-DF2": {"apart": {"H2*": "no bond to the slab", "H*": "H to 1 Si and 1 Ti"}, "along_the_path": {"before": {"eV_against_the_top_on_the_structures_mesh": -0.12, "parting_H1–H2_Å": 0.75, "bonded": "no bond to the slab"}, "top": {"eV_against_the_top_on_the_structures_mesh": 0.0, "parting_H1–H2_Å": 0.76, "bonded": "no bond to the slab"}, "after": {"eV_against_the_top_on_the_structures_mesh": -0.2, "parting_H1–H2_Å": 0.83, "bonded": "H to 1 Ti (×2)"}}, "at_the_top": {"bonds_to_the_slab_Å": "none, and the nearest contact is 2.67 Å", "own_bonds_Å": {"H1–H2": 0.76}, "bader_charge_e": -0.03, "bader_charges_e": {"H1": -0.02, "H2": -0.01}, "work_function_eV": {"clean": 4.68, "with_it": 4.57}, "largest_move_of_a_slab_atom_Å": 0.1, "wavenumbers_cm-1": "249i 130 209 303 425 4090", "structure_Å": "H1 0.00 0.00 1.61; H2 -0.74 0.04 1.80"}}, "run_times": ["a search for a fragment's poses with the learned potential PET-MAD, 2 runs (74 atoms): 191 to 202 s each on 16 vCPUs (AMD EPYC, Intel Xeon 6975P-C).", "a search for a step's saddles with the learned potential PET-MAD, 2 runs (74 atoms): 1,616 to 1,907 s each on 16 vCPUs (AMD EPYC, AMD EPYC 9755).", "rev-vdW-DF2 search for a saddle and its ends in our DFT code, with the learned potential PET-MAD choosing the steps, 3 runs (74 atoms): 306 to 853 s each on 16 vCPUs (AMD EPYC, AMD EPYC 9755).", "rev-vdW-DF2 relaxation of a slab in our DFT code (72 atoms): 25 s on 16 vCPUs (AMD EPYC).", "rev-vdW-DF2 single point on a slab in our DFT code, with a search for lower electronic states, 3 runs (72 to 74 atoms): 15 to 382 s each on 16 vCPUs (AMD EPYC, AMD EPYC 9755).", "r²SCAN+rVV10 single point on a slab in our DFT code, with a search for lower electronic states, 2 runs (72 to 74 atoms): 68 to 162 s each on 16 vCPUs (AMD EPYC, Intel Xeon 6975P-C).", "optB88-vdW single point on a slab in our DFT code, with a search for lower electronic states, 2 runs (72 to 74 atoms): 23 to 54 s each on 16 vCPUs (AMD EPYC, Intel Xeon 6975P-C).", "RPBE single point on a slab in our DFT code, with a search for lower electronic states, 2 runs (72 to 74 atoms): 31 to 48 s each on 16 vCPUs (AMD EPYC, AMD EPYC 9755).", "searches for saddles and their ends with a learned potential, and not DFT (74 atoms): 4 s on one shared H100.", "rev-vdW-DF2 force constants of an adsorbate by finite differences in our DFT code (74 atoms): 271 s on 16 vCPUs (AMD EPYC 9755)."]}